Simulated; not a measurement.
{"formula": "HfVBr6", "space_group": "P-31m", "property": "effective masses", "method": {"name": "r²SCAN+U+rVV10 without spin–orbit coupling or phonons, as the bare bands' conductivity masses, averaged over each edge's carriers at 300 K", "program": "The DFT code and BoltzTraP2 26.3.1"}, "notes": ["A carrier's mass is the harmonic mean over directions.", "The distance to the next band is the least at one k-point, among the states within 0.1 eV of the edge.", "The moments are held in their order, which a real crystal may have lost at 300 K. Another order, even of nearly the same energy, can halve or double a heavy mass.", "Values are capped at 50 mₑ. A heavier mass is only rough, and the interpolation's noise can make it far too light.", "These masses can depend strongly on the U, and with the same U two codes differed by a quarter in one of our tests. Real carriers in such a crystal may hop as small polarons, which are left out.", "The remaining notes are on the crystal's structure and ground state.", "In our tests on five chlorides and bromides, the gap in r²SCAN with a U was up to 1.5 eV too narrow.", "r²SCAN+U+rVV10 can choose the wrong magnetic order, or give one to a crystal that really has none."], "caution": "Some of these results are doubtful; see the notes after them.", "values": {"electron_mass_mₑ": 1.7, "electron_masses_by_direction_mₑ": {"in the ab plane": 9.7, "along c": 0.65}, "electron_density_of_states_mass_mₑ": 4.1, "effective_density_of_conduction_states_at_300_K_per_cm3": 2.1e+20, "distance_to_the_next_conduction_band_of_its_spin_eV": 0.44, "hole_mass_mₑ": 28, "hole_masses_by_direction_mₑ": {"in the ab plane": 20, "along c": "over 50"}, "hole_density_of_states_mass_mₑ": 19, "effective_density_of_valence_states_at_300_K_per_cm3": 2e+21, "distance_to_the_next_valence_band_of_its_spin_eV": 0.0}, "structure": {"cell": {"a": 6.594, "c": 6.38}, "sites": [["Hf", "1a", 0, 0, 0], ["V", "1b", 0, 0, 0.5], ["Br", "6k", 0.3157, 0, 0.2478]], "relaxed_in": "r²SCAN+U+rVV10 (U = 1 eV on V)", "starting_structure": "a calculated one, made by putting other elements into a structure from the Materials Project or the Crystallography Open Database and relaxing it with the learned potential PET-OMat"}, "ground_state": {"method": "r²SCAN+U+rVV10", "program": "dft", "energy_above_hull_meV_per_atom": 14, "magnetic_order": "antiferromagnetic"}, "notes_on_the_results": {"notes": ["Holes: 19.5 mₑ in the ab plane and 220 along c, with a harmonic mean of 28.1. Their density-of-states mass, with all bands and valleys, is 18.8 mₑ. At the edge's own wavevector, the next band of its spin lies 0.13 eV lower. Among the states within 0.1 eV of the edge, that vertical distance falls to zero.", "The magnetic cell is twice as large as the crystal's primitive cell. That folds the bands, so the next band can be the same one, brought from another wavevector."], "on_the_method": {"known_error": "We have no test on magnets or on bands as narrow as its holes', whose masses depend strongly on the functional and the U, and whose real carriers often hop as small polarons."}}, "run_times": {"this_property": ["r²SCAN+U+rVV10 single point with band energies, 6 runs (16 atoms, 96 k-points, spin-polarised): from 23 s (bands at 24 k-points) to 2.0 min (bands at 320 k-points) on 16 vCPUs, summing to 6.5 min.", "BoltzTraP2, band interpolation and Boltzmann transport (16 atoms, 10 bands, 398 irreducible k-points): 4 s on 4 vCPUs (Intel Xeon).", "Together these used 1.7 vCPU-hours."]}}